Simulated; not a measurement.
{"film": "amorphous InGaZnO₄", "defect": "an oxygen vacancy", "method": "Plane-wave PAW DFT in VASP 6.6.1, with the potentials In_d, Ga_d_GW, Zn, O and H, at 450 eV, in a periodic amorphous cell of about 72 metal atoms, made self-consistent at the one k-point (¼, ¼, ¼). Each run begins with a rough one in PBEsol, which in a charged cell gives a BRMIX warning, as it starts from neutral atoms. Every run is a single point at a structure that r²SCAN relaxed in our DFT code, in a cell that a learned potential had quenched. A defect's structure is a minimum from a search about one site. It needn't be the lowest there, nor its charge the stable one. The cell has one defect for about 100 O, and a uniform background cancels any charge. Its O are matched to the perfect film's by the least movement, which also names any vacant site, and a distance from the defect is from the nearest of that site and its H. r²SCAN and LAK are meta-GGAs, and HSE06 is a screened hybrid. A shift is a core electron's binding energy, as XPS sees it, less its element's mean in the perfect cell. An initial-state shift has no hole, and is that of the depth of r²SCAN's 1s level, for the metals too. A shift with the hole comes from the cost in total energy of taking an electron from one atom's O 1s, In 3d, Ga 2p or Zn 2p shell and out of the cell, while the valence electrons relax, without spin, and the atoms and the other core electrons are held. That cost less the 1s level's depth is set against its mean over eight O, or two atoms of that metal, drawn at random from the perfect cell, and the difference is added to the initial-state shift. A defect's cell is aligned with the perfect one on the levels of the half of the atoms that lie furthest from the defect. The atoms described are any hydroxyl's O, the nearest metal to any H on metal and, where electrons are trapped, the nearby metal or pair of metals whose spheres gain most s electrons in r²SCAN. Beside an H, those must also match the metals that hold the electrons in our DFT code. If that leaves no O or no metal, the most changed one is added, which is that within 4 Å whose 1s level the defect moves most, up or down. In, Ga and Zn count as bonded to O within 2.65, 2.35 and 2.5 Å, and to H within 2.45, 2.2 and 2.25, and H to O within 1.3.", "film's_making": "The film is modelled by 8 cubic, periodic and stoichiometric cells of 168 atoms, with no surface and no hydrogen of their own. A learned potential cooled each from a melt, at 10 K/ps from 1,900 to 700 K, at no pressure. r²SCAN relaxed the cells to zero pressure, though a cube keeps a shear stress of about 1 GPa, and aged them: it put a vacancy (neutral, and +2) or a proton at each O, or a hydride beside each metal atom, relaxed, undid that and relaxed again, and kept any form that was over 0.04 eV lower with no O–O or metal–metal bond. A wider search can still find lower ones. A sputtered or ALD film isn't made so, and its structure may differ.", "known_errors": "An initial-state shift can have the wrong sign beside a defect: in our first 450 or so defects, r²SCAN's hole added 0.4 to 1.0 eV at a hydroxyl, and took 0.3 to 1.0 eV from a metal with trapped electrons, 0.2 ± 0.1 from a hydride's metal and 0.1 ± 0.2 from an O beside a vacancy. Beside a charged defect that was alone, with no free carriers, the shifts would be roughly 0.2 eV higher for each positive charge and lower for each negative one, which can be 100% of them, and that isn't added. The few drawn atoms leave the zero of the shifts with a hole unsure by about 0.04 eV, or 8% of a shift of 0.5 eV. In five defects' cells, a cutoff of 600 eV or four k-points moved r²SCAN's shifts by at most 0.01 eV, or 2% of their mean size. Between gases, such shifts were within about 5% of those of PySCF with all electrons, though each metal had only two or three gases. No larger cell was tried, and no second code has repeated a film.", "lab_check": "Against hydroxyls' measured O 1s shifts in eight crystalline hydroxides and oxyhydroxides, r²SCAN's were 14% (0.16 eV) off on average, mostly too small, which passes our bar of 25%. LAK's and HSE06's were 12% off. In amorphous InGaZnO₄, ZnGa₂O₄ and ZnAl₂O₄, seven separations of O 1s from a metal's line, less the same in that metal's own oxide, were 92% (0.23 eV) off in r²SCAN, which misses that bar, though the sources themselves scatter by 0.1 to 0.3 eV. The shifts of metal–metal bonds in GaSe and InSe had the right sign and were 33% too small, but are too few for a test. No shift at a vacancy or a hydride was checked.", "series": "XPS shifts: oxygen vacancies in amorphous InGaZnO₄", "cell": {"name": "cell 4, site 130", "atoms_with_no_defect": "In24 Ga24 Zn24 O96", "side_Å": 12.96, "film's_density_g/cm³": 5.84}, "charge": "0", "metals_about_the_vacant_site_in_the_perfect_film": "Ga2Zn", "atoms_within_4_Å_of_the_defect_or_described_below,_by_their_numbers_in_this_cell,_xyz_in_Å": "the vacant site: 0.00 0.00 0.00; Ga 29: -0.57 -0.60 -1.03; Zn 70: 1.74 0.49 -0.68; O 154: -2.02 -0.08 0.05; O 159: -0.46 -2.36 -0.31; Ga 25: -1.66 0.39 1.81; O 118: 2.31 -0.14 1.39; O 96: -0.26 1.56 2.31; O 83: -1.39 2.77 -0.16; Ga 47: 1.35 0.64 2.76; O 120: -1.15 -0.52 -2.93; O 143: 2.77 -1.33 -1.26; Zn 57: -1.62 -2.75 1.12; O 133: -1.83 -1.32 2.55; In 19: 1.45 -2.99 -0.85; O 107: 1.74 1.04 -2.77; Zn 59: -0.02 0.94 -3.41; In 21: -3.22 1.71 -0.27; O 165: 3.07 1.99 -0.25; Zn 66: -0.67 3.41 1.43; Ga 38: 2.99 -1.83 1.78; O 91: -3.13 1.48 1.97", "about_this_form": ["In r²SCAN this form's highest filled level lies 0.3 to 0.7 eV under the conduction edge. "], "atoms": [{"line": "O 1s of atom 96", "is": "the most changed O within 4 Å", "neighbours_(and_how_many_O_each_metal_has)": "Ga at 1.89 Å (4 O), Ga at 1.91 Å (4 O), Zn at 2.08 Å (4 O), Zn at 2.14 Å (4 O)", "from_the_defect_Å": 2.8, "in_the_perfect_film": "Ga at 1.88 Å (4 O), Ga at 1.97 Å (5 O), Zn at 2.05 Å (4 O), Zn at 2.07 Å (4 O)", "moved_from_there_Å": 0.14, "initial-state_shift_in_r²SCAN_eV": 1.08, "of_which_the_change_from_the_perfect_film_eV": 0.48, "shift_with_the_hole_eV": {"r²SCAN": 1.06, "LAK": 1.06, "HSE06": 1.08}}, {"line": "Ga 2p of atom 29", "is": "a metal with a share of the trapped electrons", "neighbours": "O at 1.89, 1.90 and 1.99 Å; nearest metal Zn at 2.58 Å", "from_the_defect_Å": 1.32, "in_the_perfect_film": "O at 1.86, 1.87, 1.87 and 1.93 Å; nearest metal Ga at 2.91 Å", "moved_from_there_Å": 0.74, "s_electrons_gained_in_r²SCAN": 0.13, "initial-state_shift_in_r²SCAN_eV": -0.26, "of_which_the_change_from_the_perfect_film_eV": -0.15, "shift_with_the_hole_eV": {"r²SCAN": -0.87, "LAK": -0.94, "HSE06": -0.97}}, {"line": "Zn 2p of atom 70", "is": "a metal with a share of the trapped electrons", "neighbours": "O at 2.05, 2.16, 2.17 and 2.24 Å; nearest metal Ga at 2.58 Å", "from_the_defect_Å": 1.93, "in_the_perfect_film": "O at 1.95, 2.02, 2.13, 2.16 and 2.18 Å; nearest metal In at 3.16 Å", "moved_from_there_Å": 0.21, "s_electrons_gained_in_r²SCAN": 0.08, "initial-state_shift_in_r²SCAN_eV": 0.15, "of_which_the_change_from_the_perfect_film_eV": 0.56, "shift_with_the_hole_eV": {"r²SCAN": -0.44, "LAK": -0.49, "HSE06": -0.54}}], "other_atoms_within_4_Å": {"columns": "the atom (and its neighbours), its distance from the defect in Å, its initial-state shift in r²SCAN, and the change in that from the perfect film, in eV", "rows": ["O 154 (InGa2, was InGa3) 2.02 -0.07 0.19", "O 159 (InGaZn) 2.42 -0.38 -0.24", "Ga 25 (4 O, was 5 O) 2.48 0.42 0.27", "O 118 (InGa2Zn) 2.70 0.38 0.05", "O 83 (InGaZn) 3.10 -0.27 0.02", "Ga 47 (4 O) 3.14 0.09 0.11", "O 120 (In2GaZn) 3.19 0.10 -0.27", "O 143 (In2GaZn) 3.32 -0.15 -0.17", "Zn 57 (4 O) 3.39 0.00 0.00", "O 133 (Ga2Zn2) 3.41 0.88 0.18", "In 19 (5 O) 3.43 -0.40 -0.17", "O 107 (InZn3) 3.44 0.09 -0.23", "Zn 59 (3 O) 3.54 0.72 -0.08", "In 21 (6 O) 3.65 -0.27 -0.09", "O 165 (InGaZn) 3.66 -0.15 0.04", "Zn 66 (4 O) 3.76 0.31 0.14", "Ga 38 (4 O) 3.93 -0.16 -0.06", "O 91 (In2Ga) 3.98 -0.10 0.38"]}, "initial-state_shifts_in_r²SCAN_of_the_cell's_95_O": {"mean_change_from_the_perfect_film_of_the_11_within_4_Å_eV": 0.04, "greatest_eV": {"here": 1.13, "at_the_same_sites_in_the_perfect_film": 1.13}, "number_over_+0.8_eV": {"here": 3, "at_the_same_sites_in_the_perfect_film": 1}}, "mean_seconds_for_one_hole_on_16_vCPUs,_with_the_last_two_starting_from_r²SCAN's_orbitals": {"the start in PBEsol": 357, "r²SCAN": 531, "LAK": 599, "HSE06": 3159}, "run_times": ["r²SCAN ground state, with core levels and field gradients, in VASP, 2 runs (167 to 168 atoms): 669 to 1,881 s each on 16 vCPUs (AMD EPYC, Intel Xeon).", "single points with a core hole in r²SCAN, then LAK, then HSE06, in VASP, 3 runs (167 atoms): 3,323 to 5,595 s each on 16 vCPUs (AMD EPYC).", "LAK ground state, with core levels and field gradients, in VASP (167 atoms): 899 s on 16 vCPUs (AMD EPYC).", "HSE06 ground state, with core levels and field gradients, in VASP (167 atoms): 3,970 s on 16 vCPUs (AMD EPYC)."]}